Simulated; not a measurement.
{"formula": "ZnNi4O5", "space_group": "C2/m", "property": "infrared spectrum", "method": {"name": "r²SCAN+U (U = 2.4 eV on Ni), from the harmonic vibrations at Γ and the Born charges, with those charges from Berry phases, and with the electronic permittivity in HSE06", "program": "dft", "known_error": "In our tests of r²SCAN on 200 measured infrared and Raman lines of 41 crystals, half of the frequencies were within 1.6% and nine in ten within 7%, soft ones worst, but no intensity was compared with a measurement; none of those tests was on a magnet."}, "notes": ["By symmetry, the optical modes are 8Ag + 4Bg, seen in Raman spectra alone; and 5Au + 10Bu, seen in infrared spectra alone.", "Only a few kinds of bond are examined in naming a mode's motion, so it may also stretch others.", "The lines are at their harmonic, transverse frequencies. Stability away from Γ wasn't calculated. Intensities are areas, averaged over directions and for a mole of the formula as it's written. A relative one has the largest as 100, and is null where symmetry forbids the line. Brackets give the direction of the field that is absorbed. Only the main shares of the kinetic energy are given.", "The remaining notes are on the crystal's structure and ground state.", "In our tests on oxides of divalent Mn or Ni, the gap in r²SCAN with a U was mostly too narrow, by up to 1.8 eV.", "r²SCAN+U can choose the wrong magnetic order, or give one to a crystal that really has none."], "caution": "Some of these results are doubtful; see the notes after them.", "values": {"infrared_active_lines": 15, "strongest_line_cm-1": 360, "its_intensity_km_per_mol": 1688, "total_intensity_km_per_mol": 5725, "highest_polar_longitudinal_frequency_cm-1": 588, "lines": [{"frequency_cm-1": 139, "symmetry": "Au (∥ b)", "relative_intensity": 2, "raman_active": false, "kinetic_energy": "Zn 75%, Ni 20%"}, {"frequency_cm-1": 164, "symmetry": "Bg", "relative_intensity": null, "raman_active": true, "kinetic_energy": "Ni 85%"}, {"frequency_cm-1": 168, "symmetry": "Bu (⊥ b)", "relative_intensity": 2, "raman_active": false, "kinetic_energy": "Zn 52%, Ni 43%"}, {"frequency_cm-1": 189, "symmetry": "Bu (⊥ b)", "relative_intensity": 2, "raman_active": false, "kinetic_energy": "Zn 58%, Ni 38%"}, {"frequency_cm-1": 189, "symmetry": "Au (∥ b)", "relative_intensity": 0, "raman_active": false, "kinetic_energy": "Ni 87%"}, {"frequency_cm-1": 189, "symmetry": "Ag", "relative_intensity": null, "raman_active": true, "kinetic_energy": "Ni 92%"}, {"frequency_cm-1": 205, "symmetry": "Bg", "relative_intensity": null, "raman_active": true, "kinetic_energy": "Ni 98%"}, {"frequency_cm-1": 216, "symmetry": "Ag", "relative_intensity": null, "raman_active": true, "kinetic_energy": "Ni 95%"}, {"frequency_cm-1": 265, "symmetry": "Bu (⊥ b)", "relative_intensity": 2, "raman_active": false, "kinetic_energy": "Ni 70%, Zn 23%"}, {"frequency_cm-1": 272, "symmetry": "Ag", "relative_intensity": null, "raman_active": true, "kinetic_energy": "Ni 96%"}, {"frequency_cm-1": 284, "symmetry": "Bu (⊥ b)", "relative_intensity": 5, "raman_active": false, "kinetic_energy": "Ni 65%, Zn 29%"}, {"frequency_cm-1": 299, "symmetry": "Ag", "relative_intensity": null, "raman_active": true, "kinetic_energy": "Ni 99%"}, {"frequency_cm-1": 328, "symmetry": "Bg", "relative_intensity": null, "raman_active": true, "kinetic_energy": "O 96%"}, {"frequency_cm-1": 353, "symmetry": "Au (∥ b)", "relative_intensity": 0, "raman_active": false, "kinetic_energy": "O 99%", "motion": "stretches Ni–O"}, {"frequency_cm-1": 358, "symmetry": "Ag", "relative_intensity": null, "raman_active": true, "kinetic_energy": "O 93%", "motion": "stretches Ni–O"}, {"frequency_cm-1": 360, "symmetry": "Bu (⊥ b)", "relative_intensity": 100, "raman_active": false, "kinetic_energy": "O 77%, Ni 23%", "motion": "stretches Ni–O"}, {"frequency_cm-1": 363, "symmetry": "Bu (⊥ b)", "relative_intensity": 72, "raman_active": false, "kinetic_energy": "O 81%, Ni 18%", "motion": "stretches Ni–O"}, {"frequency_cm-1": 363, "symmetry": "Au (∥ b)", "relative_intensity": 66, "raman_active": false, "kinetic_energy": "O 83%, Ni 16%", "motion": "stretches Ni–O"}, {"frequency_cm-1": 379, "symmetry": "Bg", "relative_intensity": null, "raman_active": true, "kinetic_energy": "O 88%", "motion": "stretches Ni–O"}, {"frequency_cm-1": 384, "symmetry": "Au (∥ b)", "relative_intensity": 43, "raman_active": false, "kinetic_energy": "O 85%", "motion": "stretches Ni–O"}, {"frequency_cm-1": 384, "symmetry": "Bu (⊥ b)", "relative_intensity": 41, "raman_active": false, "kinetic_energy": "O 88%", "motion": "stretches Ni–O"}, {"frequency_cm-1": 389, "symmetry": "Ag", "relative_intensity": null, "raman_active": true, "kinetic_energy": "O 95%", "motion": "stretches Ni–O"}, {"frequency_cm-1": 395, "symmetry": "Bu (⊥ b)", "relative_intensity": 4, "raman_active": false, "kinetic_energy": "O 96%", "motion": "stretches Ni–O"}, {"frequency_cm-1": 517, "symmetry": "Bu (⊥ b)", "relative_intensity": 0, "raman_active": false, "kinetic_energy": "O 98%", "motion": "stretches Ni–O"}, {"frequency_cm-1": 517, "symmetry": "Ag", "relative_intensity": null, "raman_active": true, "kinetic_energy": "O 97%", "motion": "stretches Ni–O"}, {"frequency_cm-1": 521, "symmetry": "Bu (⊥ b)", "relative_intensity": 0, "raman_active": false, "kinetic_energy": "O 97%", "motion": "stretches Ni–O"}, {"frequency_cm-1": 524, "symmetry": "Ag", "relative_intensity": null, "raman_active": true, "kinetic_energy": "O 97%"}]}, "structure": {"cell": {"a": 9.851, "b": 2.973, "c": 7.268, "beta": 119.47}, "sites": [["Zn", "2a", 0, 0, 0], ["Ni", "4i", 0.2002, 0, 0.799], ["Ni", "4i", 0.4003, 0, 0.5996], ["O", "2c", 0, 0, 0.5], ["O", "4i", 0.2009, 0, 0.3021], ["O", "4i", 0.3989, 0, 0.1023]], "relaxed_in": "r²SCAN+U (U = 2.4 eV on Ni)", "starting_structure": "a calculated one from the Materials Project"}, "ground_state": {"method": "r²SCAN+U", "program": "dft", "energy_above_hull_meV_per_atom": 25, "magnetic_order": "antiferromagnetic"}, "notes_on_the_results": {"notes": ["The field's k-mesh was a little too coarse. So HSE06's response is corrected by half of the change that PBEsol+U shows from that mesh to a converged one, since HSE06's electronic permittivity changed by about that share in our tests. Uncorrected, the mean electronic permittivity is 4.89. In our tests HSE06's electronic permittivity was 5% below the measured one in MnO, and 7 to 25% below PBEsol+U's in four oxides.", "The Born charges, as means over directions and each element's atoms, are 2.48 for Zn, 2.16 for Ni and −2.22 for O."]}, "run_times": {"this_property": ["r²SCAN+U finite-difference Γ-point phonons with their ground state (20 atoms, 96 k-points, spin-polarised): 21 min on 16 vCPUs (AMD EPYC).", "r²SCAN+U single point with Berry-phase polarisation, 21 runs (20 atoms, 300 k-points, spin-polarised): 2.5 to 7.3 min each on 16 vCPUs (AMD EPYC), summing to 1.8 h.", "HSE06 single point (20 atoms, 24 k-points, spin-polarised): 17 s on 16 vCPUs (AMD EPYC).", "HSE06 DFPT permittivity and Born charges with their ground state (20 atoms, 24 k-points, spin-polarised): 30 min on 16 vCPUs (AMD EPYC).", "PBEsol+U single point (20 atoms, 60 k-points, spin-polarised): 14 s on 4 vCPUs (AMD EPYC).", "PBEsol+U single point (20 atoms, 225 k-points, spin-polarised): 9 s on 16 vCPUs (AMD EPYC).", "PBEsol+U single point with band energies, 2 runs (20 atoms, 225 k-points, spin-polarised): 13 s (bands at 22 k-points) and 24 s (bands at 159 k-points) on 16 vCPUs (AMD EPYC).", "PBEsol+U DFPT permittivity and Born charges with their ground state (20 atoms, 24 k-points, spin-polarised): 83 s on 16 vCPUs (AMD EPYC).", "PBEsol+U DFPT permittivity and Born charges with their ground state (20 atoms, 96 k-points, 864-point k-mesh for the field's response in a reduced basis, spin-polarised): 14 min on 32 vCPUs (Intel Xeon).", "Together these used 51 vCPU-hours."]}}